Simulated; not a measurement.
{"formula": "In4SbSe3", "space_group": "I4/mmm", "property": "plasma frequency and Fermi velocity", "method": {"name": "r²SCAN+rVV10", "program": "The DFT code and BoltzTraP2 26.3.1", "known_error": "In our tests on 28 metals, its plasma frequencies missed the measured ones by 13% in the median and were mostly too high, most of all in the magnets Fe and FeSn, at 1.7 and 2.6 times the measured."}, "notes": ["BoltzTraP2 interpolated the bands from 105 irreducible k-points. The sums over the Fermi surface are at 300 K, without spin–orbit coupling. The plasma frequency is Drude's, unscreened. All electrons are taken to have one mean free path λ, which isn't calculated. Correlations that make electrons heavier are left out."], "structure": {"cell": {"a": 5.901, "c": 11.669}, "sites": [["In", "4c", 0, 0.5, 0], ["In", "4e", 0, 0, 0.2545], ["Sb", "2a", 0, 0, 0], ["Se", "2b", 0, 0, 0.5], ["Se", "4d", 0, 0.5, 0.25]], "relaxed_in": "r²SCAN+rVV10", "starting_structure": "a calculated one from the Alexandria database"}, "values": {"plasma_frequency_eV": 5.35, "rms_fermi_velocity_1e5_m_per_s": 9.15, "resistivity_times_mean_free_path_1e-16_ohm_m2": 16.4, "lowest_plasma_frequency_eV": 5.09, "highest_plasma_frequency_eV": 5.47, "resistivity_times_mean_free_path_along_best_axis_1e-16_ohm_m2": 15.3, "resistivity_times_mean_free_path_along_worst_axis_1e-16_ohm_m2": 18.8}, "ground_state": {"method": "r²SCAN+rVV10", "program": "dft", "energy_above_hull_meV_per_atom": 63, "magnetic_order": "none"}, "notes_on_the_results": {"notes": ["The plasma frequency is 5.47 eV in the ab plane and 5.09 along c, with a root mean square of 5.35. On their own k-mesh, these sums have 0.33 states per eV and atom at the Fermi level.", "The resistivity times λ is 15.3 × 10⁻¹⁶ Ω m² in the ab plane and 18.8 along c, with a harmonic mean of 16.4."]}, "run_times": {"this_property": ["r²SCAN+rVV10 single point with band energies (8 atoms, 245 k-points, bands at 46 k-points): 16 s on 4 vCPUs (AMD EPYC).", "r²SCAN+rVV10 single point with band energies, 2 runs (8 atoms, 245 k-points): 8 s (bands at 105 k-points) and 16 s (bands at 320 k-points) on 16 vCPUs (AMD EPYC).", "BoltzTraP2, band interpolation and Boltzmann transport, 2 runs (8 atoms, 4 bands): 12 s (46 irreducible k-points) and 12 s (105 irreducible k-points) on 4 vCPUs (Intel Xeon).", "Together these used 9.1 vCPU-minutes."]}}